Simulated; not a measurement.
{"property": "how strain changes a point defect's energies", "host": "fcc Ag", "formula": "Ag", "defect": "Pd on a site of Ag", "symbol": "Pd_Ag", "method": "Plane-wave PAW DFT, in a supercell of 108 sites with 6×6×6 k-points, Methfessel–Paxton smearing of 0.2 eV and the defect's own symmetry, at 0 K and without vibrations, dispersion or spin–orbit coupling. It started on that site and was rattled and relaxed, and no other site was searched. PBEsol relaxed the atoms to 0.005 eV/Å without strain, and to 0.01 at each strain of the series. r²SCAN and RPBE each moved the atoms again, without strain. Each method has its own lattice and elastic constants, and its cutoff's middle is 390 eV in PBEsol, 450 eV in r²SCAN and 390 eV in RPBE. Each relaxed cell was searched for lower electronic states of that symmetry. A strained one starts from the unstrained structure and magnetic order, so another form may come lower under strain. Dipoles come from the stress less the perfect supercell's, averaged over the defect's own symmetry.", "known_error": "On about 4×4×4 k-points the main method (PBEsol, or RPBE in Fe, Co and Ni) missed 63 measured volumes of solutes and vacancies in elemental metals by just over 25% of their mean size on average, with every clear sign right, which narrowly fails a mark that was set beforehand. It was worst in iron and for both vacancies that were checked, whose contractions came out about twice the measured ones. No compound was checked. The series' departures from straight lines depend on the k-mesh, and are unsure.", "definitions": "Strain and stress are positive in tension. The conventional cell's a lies along x and its b in the plane of x and y, and tensors are listed as xx, yy, zz, yz, xz and xy. The elastic dipole is minus the formation energy's slope in the strain, with the atoms' chemical potentials fixed. The relaxation volume is that energy's slope in the pressure, where 1 Å³ is 6.24 meV/GPa. It's the crystal's change of volume at a fixed number of sites. An atom's listed neighbours are only its nearest, and may leave out bonds that are over about a tenth longer. Under biaxial strain the crystal is a film on the named plane with a free face, and under uniaxial stress a bar along the named direction with free sides, both by linear elasticity.", "notes": ["In this host even 6×6×6 k-points leave a solute's relaxation volume somewhat uncertain. "], "host_crystal": {"space_group": "Fm-3m", "a_b_c_Å": {"PBEsol": [4.054, 4.054, 4.054], "r²SCAN": [4.105, 4.105, 4.105], "RPBE": [4.211, 4.211, 4.211]}, "volume_per_atom_Å3": {"PBEsol": 16.65, "r²SCAN": 17.29, "RPBE": 18.67}, "bulk_modulus_GPa": {"PBEsol": 119, "r²SCAN": 103, "RPBE": 74}, "elastic_constants_in_PBEsol_GPa": {"C11": 144, "C12": 106, "C44": 53}}, "structure_in_PBEsol": {"point_group_within_0.04_Å": "m-3m", "in_words": "One Pd has 12 Ag at 2.85 Å, and lies on a site of Ag, which in the perfect crystal has 12 neighbours at a mean 2.87 Å.", "nearest_atoms_Å": ["Pd 0.00 0.00 0.00", "Ag 0.00 -2.01 2.01", "Ag -2.01 2.01 0.00", "Ag -2.01 0.00 2.01", "Ag 0.00 2.01 2.01", "Ag 2.01 -2.01 0.00", "Ag -2.01 0.00 -2.01", "Ag 0.00 2.01 -2.01", "Ag 2.01 2.01 0.00", "Ag 2.01 0.00 -2.01", "Ag -2.01 -2.01 0.00", "Ag 2.01 0.00 2.01", "Ag 0.00 -2.01 -2.01"]}, "Bader_charges_and_volumes_in_PBEsol": "Pd -0.20 e and 16.9 Å³", "elastic_dipole_eV": {"PBEsol": [-2.0, -2.0, -2.0, 0.0, 0.0, 0.0], "r²SCAN": [-2.0, -2.0, -2.0, 0.0, 0.0, 0.0], "RPBE": [-1.8, -1.8, -1.8, 0.0, 0.0, 0.0]}, "relaxation_volume_Å3": {"PBEsol": -2.7, "r²SCAN": -3.1, "RPBE": -3.9}, "slopes_of_the_formation_energy": {"meV_per_%_of_biaxial_strain": {"(1 1 1)": {"PBEsol": 23, "r²SCAN": 22, "RPBE": 21}}, "meV_per_%_of_strain_under_uniaxial_stress": {"[1 0 0]": {"PBEsol": 3, "r²SCAN": 3, "RPBE": 3}}}, "agreement_of_the_methods": "Each of the defect's volumes and slopes has 3 methods. Of the 2 that aren't close to zero, they agree on every sign, and their range is a median 19% of the largest size.", "series_in_PBEsol": {"hydrostatic_pressure": {"volume_change_%": [-1.5, 0.0, 1.5], "pressure_GPa": [1.87, 0.0, -1.7], "defect": {"change_in_formation_energy_meV": [-30, 0, 30], "mean_distance_from_Pd_to_its_12_nearest_Ag_Å": [2.833, 2.847, 2.861]}}, "biaxial_strain_on_(1 1 1)": {"strain_%": [-2.0, -1.0, 0.0, 1.0, 2.0], "stress_GPa": [-4.72, -2.18, 0.0, 1.84, 3.35], "volume_change_per_unit_strain": 1.12, "defect": {"change_in_formation_energy_meV": [-22, -15, 0, 29, 66], "mean_distance_from_Pd_to_its_12_nearest_Ag_Å": [2.827, 2.837, 2.847, 2.858, 2.866]}}, "uniaxial_stress_along_[1 0 0]": {"strain_%": [-1.0, 0.0, 1.0], "stress_GPa": [-0.51, 0.0, 0.56], "volume_change_per_unit_strain": 0.15, "defect": {"change_in_formation_energy_meV": [-2, 0, 5], "mean_distance_from_Pd_to_its_12_nearest_Ag_Å": [2.846, 2.847, 2.848]}}}, "run_times": ["PBEsol relaxation, in the DFT code (108 atoms): 95 s on 16 vCPUs (AMD EPYC).", "PBEsol relaxation and search for lower states of the perfect supercell, in the DFT code (108 atoms): 148 s on 16 vCPUs (AMD EPYC).", "PBEsol relaxation and search for lower states, in the DFT code (108 atoms): 398 s on 16 vCPUs (AMD EPYC).", "PBEsol relaxations and searches for lower states under strain of the perfect supercell, in the DFT code, 2 runs (108 atoms): 435 to 941 s each on 16 vCPUs (AMD EPYC).", "PBEsol relaxations and searches for lower states under strain, in the DFT code, 2 runs (108 atoms): 455 to 710 s each on 16 vCPUs (AMD EPYC).", "PBEsol relaxations and searches for lower states under strain of the perfect supercell, in the DFT code, in which at least one calculation stopped for want of memory (108 atoms): 2,046 s on 16 vCPUs (AMD EPYC).", "PBEsol relaxations and searches for lower states under strain of the perfect supercell, in the DFT code (108 atoms): 1,536 s on 32 vCPUs (Intel Xeon).", "PBEsol relaxations and searches for lower states under strain, in the DFT code, in which at least one calculation stopped for want of memory (108 atoms): 691 s on 16 vCPUs (Intel Xeon).", "PBEsol relaxations and searches for lower states under strain, in the DFT code (108 atoms): 945 s on 32 vCPUs (AMD EPYC).", "r²SCAN relaxation and search for lower states of the perfect supercell, in the DFT code (108 atoms): 431 s on 16 vCPUs (AMD EPYC).", "r²SCAN relaxation and search for lower states, in the DFT code (108 atoms): 406 s on 16 vCPUs (AMD EPYC).", "RPBE relaxation and search for lower states of the perfect supercell, in the DFT code (108 atoms): 187 s on 16 vCPUs (AMD EPYC).", "RPBE relaxation and search for lower states, in the DFT code (108 atoms): 190 s on 16 vCPUs (AMD EPYC)."]}